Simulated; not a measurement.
{"formula": "ZrCo2B2", "space_group": "P2_1/m", "property": "relaxed structure and formation energy", "method": {"name": "r²SCAN", "program": "dft", "known_error": "On alloys and other crystals with few anions or none in our tests, it missed measured formation enthalpies by 0.05 eV per atom and volumes by 1.5% on average. Its competing phases and elements may have used any of our builds. Put on one zero, their energies agreed within 0.13 meV per atom in nine of ten, but about one magnetic run in fifty ended in another state."}, "notes": ["A learned potential took the relaxation's first steps, and DFT finished it. No distortion of lower symmetry was looked for, except any that an order of spins or orbitals brings, so the crystal may be unstable against one.", "The hull is built from a list of measured and predicted phases of these elements, in the same method. Most of those were relaxed by a learned potential and then loosely by DFT, which in a few left the potential's cell as it was.", "In our tests the cohesive energies of 22 transition metals missed by 0.4 eV per atom on average, and a compound carries its elements' errors in proportion.", "The states at the Fermi level are averaged over about 0.1 eV.", "A label such as Co1 counts that element's sites, in the structure's order.", "The formation energy is relative to ω-Zr (lower in r²SCAN than its usual form), ferromagnetic fcc Co (lower in r²SCAN than its usual form) and α-rhombohedral B.", "r²SCAN puts the magnetic metals Cr, Fe and Co too low in energy beside many of their compounds, so one that has been made can seem unstable, most of all where that element is among its competing phases. In our tests, the formation energies of CoSb, Co₂P, Zr₂Co, HfCo₂, FeGe, FeSi and Cr₃Si lay about 0.1 to 0.2 eV per atom above measured ones, but those of Pt's alloys with Cr or Fe (CrPt₃, FePt, FePt₃ and Fe₃Pt) lay about as far below."], "structure": {"cell": {"a": 3.695, "b": 3.366, "c": 8.305, "beta": 94.26}, "sites": [["Zr", "2e", 0.2175, 0.25, 0.2507], ["Co", "2e", 0.335, 0.25, 0.9046], ["Co", "2e", 0.7498, 0.25, 0.4969], ["B", "2e", 0.273, 0.25, 0.6385], ["B", "2e", 0.8495, 0.25, 0.9871]], "relaxed_in": "r²SCAN", "before_relaxation": {"source": "a calculated one from the Alexandria database", "space_group": "P2_1/m", "cell": {"a": 3.73, "b": 3.361, "c": 8.404, "beta": 94.48}, "sites": [["Zr", "2e", 0.2145, 0.25, 0.2502], ["Co", "2e", 0.3359, 0.25, 0.9039], ["Co", "2e", 0.7496, 0.25, 0.4962], ["B", "2e", 0.2739, 0.25, 0.6398], ["B", "2e", 0.8531, 0.25, 0.986]]}}, "values": {"formation_energy_eV_per_atom": -0.518, "energy_above_hull_meV_per_atom": 120, "cohesive_energy_eV_per_atom": 6.02, "band_gap_eV": 0.0, "states_at_fermi_level_per_eV_per_atom": 0.48, "unenhanced_sommerfeld_coefficient_mJ_per_K2_per_mol_of_atoms": 1.12, "density_g_per_cm3": 7.44, "volume_Å3_per_atom": 10.3, "magnetic_order": "none", "dimensions_of_bonding": 3, "is_polar": false, "nearest_neighbours_Å": {"Co–B": 1.97, "Zr–B": 2.49}, "neighbours": {"Zr": "7 B at 2.49 to 2.69 Å, 9 Co at 2.68 to 2.94 Å and 2 Zr at 3.37 Å [1 more B at 3.21 Å]", "Co1": "5 B (2 at 1.97, 2 at 2.05 and 1 at 2.20 Å), 2 Co at 2.56 Å and 5 Zr (2 at 2.75, 2 at 2.88 and 1 at 2.94 Å)", "Co2": "4 B (2 at 2.02 and 2 at 2.19 Å), 4 Co at 2.50 Å and 4 Zr (2 at 2.68, 1 at 2.73 and 1 at 2.77 Å) [CoB₄ tetrahedron, angles 107 to 115°]", "B1": "5 Co (2 at 2.02, 2 at 2.19 and 1 at 2.20 Å) and 4 Zr (2 at 2.64 and 2 at 2.69 Å)", "B2": "4 Co (2 at 1.97 and 2 at 2.05 Å), 2 B at 2.02 Å and 3 Zr (1 at 2.49 and 2 at 2.59 Å)"}, "lowest_mixture_of_other_formulas": [{"formula": "ZrB2", "space_group": "P6/mmm", "share_of_atoms": 0.6, "formation_energy_eV_per_atom": -1.063, "structure_is_from": "the Materials Project"}, {"formula": "Co", "share_of_atoms": 0.4}], "energy_above_that_mixture_meV_per_atom": 120}, "notes_on_the_results": {"notes": ["Another structure of this formula, one from OQMD in space group I4/mmm, lies 95 meV per atom below the crystal. That structure has a formation energy of −0.613 eV per atom and 10.2 Å³ per atom, and is listed with 5 atoms in its primitive cell. On its own mesh of k-points, that structure's gap is zero in r²SCAN.", "No lower state came from starting with parallel or opposed spins."]}, "run_times": {"relaxation_and_ground_state": ["The learned potential PET-OMat, first guess at the structure, which DFT may not use (10 atoms): 7 s on 4 vCPUs (AMD EPYC).", "r²SCAN single point, 3 runs (10 atoms): from 10 s (294 k-points, light settings) to 20 s (336 k-points, light settings) on 4 vCPUs (Intel Xeon), summing to 45 s.", "r²SCAN single point, 9 runs: from 8 s (10 atoms, 840 k-points) to 42 s (20 atoms, 168 k-points, spin-polarised, light settings) on 16 vCPUs, summing to 2.5 min.", "r²SCAN relaxation (10 atoms, 360 k-points, 5 steps): 17 s on 16 vCPUs (Intel Xeon).", "r²SCAN single point with band energies (10 atoms, 432 k-points, bands at 589 k-points): 20 s on 16 vCPUs (Intel Xeon).", "Together these used 53 vCPU-minutes."]}}